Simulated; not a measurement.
{"formula": "Ba3Rh7B2", "space_group": "R-3m", "property": "relaxed structure and formation energy", "method": {"name": "r²SCAN", "program": "dft", "known_error": "On alloys and other crystals with few anions or none in our tests, it missed measured formation enthalpies by 0.05 eV per atom and volumes by 1.5% on average. Its competing phases and elements may have used any of our builds. Put on one zero, their energies agreed within 0.13 meV per atom in nine of ten, but about one magnetic run in fifty ended in another state."}, "notes": ["A learned potential took the relaxation's first steps, and DFT finished it. No distortion of lower symmetry was looked for, except any that an order of spins or orbitals brings, so the crystal may be unstable against one.", "In our tests the cohesive energies of 22 transition metals missed by 0.4 eV per atom on average, and a compound carries its elements' errors in proportion.", "The states at the Fermi level are averaged over about 0.1 eV.", "A label such as Ba1 counts that element's sites, in the structure's order.", "The formation energy is relative to bcc Ba, fcc Rh and α-rhombohedral B.", "Our list of phases has no other structure of this formula, so none was compared."], "structure": {"cell": {"a": 5.632, "c": 22.891}, "sites": [["Ba", "3a", 0, 0, 0], ["Ba", "6c", 0, 0, 0.1446], ["Rh", "3b", 0, 0, 0.5], ["Rh", "18h", 0.1603, 0.8397, 0.3966], ["B", "6c", 0, 0, 0.3304]], "relaxed_in": "r²SCAN", "before_relaxation": {"source": "a calculated one from the Open Quantum Materials Database", "space_group": "R-3m", "cell": {"a": 5.689, "c": 23.12}, "sites": [["Ba", "3a", 0, 0, 0], ["Ba", "6c", 0, 0, 0.1446], ["Rh", "3b", 0, 0, 0.5], ["Rh", "18h", 0.1605, 0.8395, 0.3966], ["B", "6c", 0, 0, 0.3306]]}}, "values": {"formation_energy_eV_per_atom": -0.35, "energy_above_hull_meV_per_atom": 0, "cohesive_energy_eV_per_atom": 5.07, "band_gap_eV": 0.0, "states_at_fermi_level_per_eV_per_atom": 0.52, "unenhanced_sommerfeld_coefficient_mJ_per_K2_per_mol_of_atoms": 1.23, "density_g_per_cm3": 9.14, "volume_Å3_per_atom": 17.47, "magnetic_order": "none", "dimensions_of_bonding": 3, "is_polar": false, "nearest_neighbours_Å": {"Rh–B": 2.18, "Rh–Rh": 2.71, "Ba–Rh": 3.17}, "neighbours": {"Ba1": "12 Rh at 3.17 Å, 6 B at 3.25 Å and 2 Ba at 3.31 Å", "Ba2": "12 Rh (3 at 3.29, 3 at 3.33 and 6 at 3.38 Å) and 4 Ba (1 at 3.31 and 3 at 3.40 Å)", "Rh1": "6 Rh at 2.84 Å and 6 Ba at 3.29 Å [icosahedron]", "Rh2": "2 B at 2.18 Å (97° apart), 6 Rh at 2.71 to 2.92 Å and 5 Ba (2 at 3.17, 1 at 3.33 and 2 at 3.38 Å)", "B": "6 Rh at 2.18 Å and 3 Ba at 3.25 Å"}, "lowest_mixture_of_other_formulas": [{"formula": "BaRh2", "space_group": "P4_332", "share_of_atoms": 0.528, "formation_energy_eV_per_atom": -0.195, "structure_is_from": "our own calculations"}, {"formula": "Ba3Rh8B6", "space_group": "Fmmm", "share_of_atoms": 0.315, "formation_energy_eV_per_atom": -0.529, "structure_is_by_analogy": true}, {"formula": "Ba2Rh9B6", "space_group": "R-3m", "share_of_atoms": 0.157, "formation_energy_eV_per_atom": -0.512, "structure_is_from": "our own calculations"}], "energy_above_that_mixture_meV_per_atom": 0}, "notes_on_the_results": {"notes": ["The hull is built from a list of measured and predicted phases of these elements, in the same method. Most of those were relaxed by a learned potential and then loosely by DFT, which in a few left the potential's cell as it was. Where a further search of such a phase's structure and magnetic order ended lower and lowers the hull, that result counts.", "The relaxed crystal is itself among the listed phases, one from OQMD.", "No lower state came from starting with parallel or opposed spins."]}, "run_times": {"relaxation_and_ground_state": ["The learned potential PET-MAD, first guess at the structure, which DFT may not use (12 atoms): 16 s on 4 vCPUs (Intel Xeon).", "r²SCAN single point, 7 runs (12 atoms): from 9 s (200 k-points, light settings) to 19 s (500 k-points) on 4 vCPUs (AMD EPYC), summing to 1.7 min.", "r²SCAN single point, 3 runs (24 atoms, spin-polarised, light settings): from 17 s (98 k-points) to 32 s (100 k-points) on 16 vCPUs (AMD EPYC), summing to 76 s.", "r²SCAN relaxation, 2 runs (12 atoms): 13 s (196 k-points, 6 steps) and 14 s (500 k-points, 4 steps) on 16 vCPUs (AMD EPYC).", "r²SCAN single point with band energies (12 atoms, 196 k-points, bands at 150 k-points): 11 s on 16 vCPUs (AMD EPYC).", "Together these used 38 vCPU-minutes."]}}